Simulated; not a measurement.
{"formula": "Ba2ZnAs2", "space_group": "Cmc2_1", "property": "spin–orbit splittings at the band edges", "method": {"name": "r²SCAN with spin–orbit coupling", "program": "dft", "known_error": "In our tests on 11 semiconductors with no atom heavier than tellurium, r²SCAN's split-off energies were typically 5% under the measured ones (in Carrier and Wei, arXiv:cond-mat/0403409), while its gaps are usually too narrow, and its spin splittings have had only one test against measurement (Sakano et al., arXiv:1205.3005)."}, "notes": ["The bands, and so the gap, were made self-consistent with spin–orbit coupling, with no atom moved.", "Coordinates of k are in the reciprocal axes of the conventional cell."], "caution": "Some of these results are doubtful; see the notes after them.", "values": {"r²SCAN_gap_without_the_coupling_eV": 0.41, "r²SCAN_gap_with_the_coupling_eV": 0.38, "valence_top_at": "Γ", "conduction_bottom_at": "near k = (0.44, 1, 0)", "valence_spin_splitting_meV": 0, "valence_spin_splitting_coefficient_α_eV_Å": 0.07, "conduction_spin_splitting_meV": 20}, "structure": {"cell": {"a": 4.396, "b": 18.194, "c": 7.888}, "sites": [["Ba", "4a", 0, 0.029, 0], ["Ba", "4a", 0, 0.2094, 0.316], ["Zn", "4a", 0, 0.3837, 0.098], ["As", "4a", 0, 0.1607, 0.7201], ["As", "4a", 0, 0.4258, 0.799]], "relaxed_in": "r²SCAN+rVV10", "starting_structure": "a calculated one from the Alexandria database"}, "ground_state": {"method": "r²SCAN+rVV10", "program": "dft", "energy_above_hull_meV_per_atom": 38, "magnetic_order": "none"}, "notes_on_the_results": {"notes": ["r²SCAN's gap with the coupling, 0.38 eV, is well under HSE06's with spin–orbit coupling, 0.67, which can make the spin splittings many times too large.", "Without the coupling, neither edge is a threefold level that lies clear of the other bands, so no split-off energy is given.", "Spins at the valence edge: the band's two branches lie within 1 meV of each other. Near Γ they part by 2αk, with a linear coefficient α of 0.07 eV Å along [0 1 0] and next to nothing across it. The spins keep mostly to one axis, along [1 0 0]. Their component along it makes up 94% of their squared length, with each direction of k weighted by its splitting squared. Rashba's pattern makes up 27% of the spins' squared length, with the same weights.", "Spins at the conduction edge: the band's two branches lie 20 meV apart. The edge lies 0.190 Å⁻¹ from the zone-boundary point k = (0.5, 0.5, 0), where time reversal makes them meet, and 39 meV lower than the band there. That is more than the splitting, so the edge has been moved by something else, and no linear coefficient describes it. Close to that point the band's branches part by 2αk, with α of 0.10 eV Å along [1 −3 0] and next to nothing across it, which doesn't count as the edge's.", "The remaining notes are on the crystal's structure and ground state.", "The crystal lies 38 meV per atom above another structure of this formula, a measured one (COD 4315625) in space group Ibam.", "In r²SCAN+rVV10, a gap as narrow as this crystal's is often half the real one, or less."]}, "run_times": {"this_property": ["r²SCAN single point, 2 runs (10 atoms): 12 s (36 k-points) and 33 s (120 k-points) on 4 vCPUs (AMD EPYC).", "r²SCAN single point with band energies (10 atoms, 80 k-points, bands at 102 k-points): 21 s on 16 vCPUs (AMD EPYC).", "r²SCAN single point with band energies (10 atoms, 80 k-points, bands at 12 k-points): 31 s on 4 vCPUs (AMD EPYC).", "r²SCAN+SOC single point with band energies (10 atoms, 48 k-points, with a search for the band edges over many further k-points): 59 s on 16 vCPUs (AMD EPYC).", "Together these used 26 vCPU-minutes."]}}